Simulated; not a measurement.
{"formula": "Sc6PtAl5", "space_group": "Cmmm", "property": "optical response and colour of a metal", "method": {"name": "r²SCAN", "program": "dft", "known_error": "In our tests on 21 metals, its reflectance near 633 nm missed the measured one by 4 percentage points in the median, but by 19 to 28 in copper, TiN and AuAl₂, and in an earlier test by 38 in VN."}, "notes": ["The spectrum is that of independent particles, without local fields or spin–orbit coupling. The free electrons' damping isn't calculated, but taken as 0.1 eV. The transitions between bands are smeared by 0.1 eV, and their lifetimes, which would smooth peaks and dips, are left out.", "A reflectance is a flat surface's at normal incidence, and the colour is that of its mirror reflection in daylight. They and ε are means over polarisations. The film is free-standing and has that mean ε, and the sunlight is AM1.5G. The sphere is far smaller than the wavelength, and a value for a range is a mean over photon energy.", "The lowest plasmon is taken as the first energy at which ε₁ rises through zero with an ε₂ under 2, or under 5 if that zero is sharp. The strongest peak of energy loss can lie far higher. Over 8 eV ε₁ often grazes zero, so the plasmon can be many eV wide, and another zero could have counted. Its energy hasn't been tested against measurement."], "structure": {"cell": {"a": 4.775, "b": 14.348, "c": 6.647}, "sites": [["Sc", "4k", 0, 0, 0.2452], ["Sc", "8n", 0, 0.3368, 0.2476], ["Pt", "2b", 0.5, 0, 0], ["Al", "2c", 0.5, 0, 0.5], ["Al", "4i", 0, 0.1699, 0], ["Al", "4j", 0, 0.17, 0.5]], "relaxed_in": "r²SCAN", "starting_structure": "a calculated one from the Alexandria database"}, "values": {"unscreened_plasma_energy_of_free_electrons_eV": 2.36, "least_unscreened_plasma_energy_over_polarisations_eV": 2.17, "polarisation_of_plasmon_and_onset": "along a", "lowest_plasmon_eV": 14.23, "interband_onset_eV": null, "reflectance_percent": {"450 nm": 50, "550 nm": 55, "633 nm": 57, "650 nm": 57}, "permittivity_at_633_nm": {"ε1": -1.4, "ε2": 22}, "interband_ε2": {"0.5 eV": 56, "0.75 eV": 41, "1 eV": 37, "1.25 eV": 33, "1.5 eV": 28, "2 eV": 22, "3 eV": 13, "5 eV": 7.8}, "plasmonic_quality_−ε1/ε2_at_633_nm": 0.06, "colour_CIELAB": {"L*": 79, "a*": 0, "b*": 4, "C*": 4}, "sunlight_absorbed_by_an_opaque_piece_percent": 43, "daylight_through_a_10_nm_film_percent": 23, "width_of_hyperbolic_range_eV": 0.0, "absorption_of_a_small_sphere_in_water_um2_per_um3": {"400 to 700 nm": 16, "700 to 1350 nm": 4.3}, "mean_interband_ε2_from_800_to_2500_nm": 37}, "ground_state": {"method": "r²SCAN", "program": "dft", "energy_above_hull_meV_per_atom": 57, "magnetic_order": "none"}, "notes_on_the_results": {"notes": ["The free electrons' plasma energy is 2.36 eV (2.6 along a, 2.2 along b and 2.3 along c). The plasmon is given for light polarised along a, where the crystal conducts best. That polarisation's ε₁ first rises through zero at 0.62 eV, but with an ε₂ of 39 that is too damped to count as a plasmon. The lowest zero that is sharp, or has little loss, is the plasmon at 14.23 eV.", "For light polarised along a, the ε₂ of the transitions between bands is already over 1 at 0.3 eV, the lowest energy that is looked at, so no onset is given. A clear window, in which it stays under 1 just above the plasmon, is looked for only where the plasmon lies under 5 eV.", "At 633 nm, depending on the polarisation, it reflects 56% along a, 58% along b and 56% along c, a contrast of 2 points.", "The absorption of a small sphere of it in water has no strong, clear peak between 0.5 and 5 eV, but rises to 61 μm² per μm³ by 5 eV. The sphere's plasmon needs ε₁ near −3.5 and a small ε₂.", "From 0.3 eV, the lowest energy that is looked at, to 0.61 eV, ε₁ is negative for one polarisation and positive for another, and that is the widest of several such stretches. But to count as hyperbolic it has to be larger in size than ε₂ in both, and no such range is 0.05 eV wide. Within that stretch it comes nearest at 0.48 eV, where ε is −7.1 + 59i along a, 29 + 49i along b and 28 + 78i along c."]}, "run_times": {"this_property": ["r²SCAN single point with independent-particle optics (12 atoms, 270 k-points, 135-point k-mesh for the optics, 153 bands, k·p interpolation between the k-points): 1.7 min on 4 vCPUs (AMD EPYC)."]}}